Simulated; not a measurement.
{"molecule": "RuO2(OH)2", "what": "The cross section and rate for the ionisation of dihydroxodioxoruthenium by electrons, with its polarisability, in the gas", "formula": "H2O4Ru", "ligands": {"OH": "hydroxo"}, "about": "Each species is calculated as one molecule in vacuum, in its lowest form found. Molecules are chosen to fill series, and some have never been made.", "series": ["The ions of MO2(OH)2, in the gas", "The ions of RuO2X2, in the gas", "The ions of RuOₙ(OH)2, in the gas", "The ions of RuO2(OH)ₙ, in the gas"], "method": {"structure": "The lowest form found of the neutral, a singlet, from starts that the learned potential OrbMol-v2 proposed. It was relaxed in ωB97X-D3(BJ), in PySCF.", "cross_section": "The binary-encounter-Bethe (BEB) model of Kim and Rudd (Phys. Rev. A 50, 3954), a formula with no fitted constant, on the binding and kinetic energies of Hartree–Fock orbitals from PySCF 2.15.1. Those are in def2-TZVP. The level with the largest share (85%) of the orbital that ωB97X-D3(BJ)'s ion lacks is moved to ωB97M-V's vertical ionisation energy, as is any that lies above that, and the others keep Hartree–Fock's energies, which are often too deep. The rates depend strongly on those levels, so they're rougher than the peak. It's the total over all the ions that a collision gives, but leaves out excitation followed by autoionisation. Orbitals of like energies are listed together. Atoms beyond Ne have that basis uncontracted, and SBKJC core potentials, after Huo and Kim (Chem. Phys. Lett. 319, 576). Ionisation from those cores is left out.", "on_G₀W₀'s_levels": "The same sum, on ωB97X-D3(BJ)'s orbitals in that basis, with their binding energies from PySCF's G₀W₀ (density-fitted, by analytic continuation), and with no level moved. Each estimates a band of the photoelectron spectrum, without spin–orbit coupling, though beyond about 20 eV a real band often breaks up into satellites. Levels that DFT puts deeper than 40 eV only keep DFT's energies, and are marked so. A level's make-up is Löwdin's, in the free atoms' orbitals.", "dipole_and_polarisability": "ωB97M-V without its VV10 term, in PySCF, with all electrons in x2c-TZVPPall and diffuse functions. The polarisability is the electronic part alone, from the dipole in small static fields."}, "checks_against_measurements": ["On 1 measured peak cross section of a transition metal's compound, BEB on Hartree–Fock's levels is off by 0.30 Å² (2.0%), but that is too few to judge. BEB on G₀W₀'s levels is off by 9.7%.", "The rates, and the cross sections away from the peak, aren't checked.", "On 23 measured first photoelectron bands of transition metals' compounds (mostly closed shells), G₀W₀ is off by a mean of 0.25 eV (2.6%) and at most 0.7 eV, which passes the limit of 5% that was set beforehand. Their deeper levels aren't checked.", "On 16 measured polarisabilities (of hydrides, halides, three metallocenes and OsO4), ωB97M-V is off by a mean of 0.31 Å³ (3.6%), which passes the limit of 6% that was set beforehand, as do its trends. It had no case like this one, so this counts as unchecked."], "doubts": ["Some of these results are doubtful; see the notes after them."], "vertical_ionisation_energy_eV": {"ωB97M-V": 10.68, "PBE0-D3(BJ)": 10.38, "r²SCAN-D4": 9.94, "B2GP-PLYP-D3(BJ)": 11.45, "CCSD(T)": 10.28}, "Hartree–Fock_orbitals_[binding_eV,kinetic_eV,electrons]": [[13.1, 72.2, 2, "moved to the ionisation energy"], [13.8, 62.5, 4], [14.7, 62.8, 6], [16.3, 64.1, 2], [17.8, 65.0, 2], [18.0, 57.0, 4], [19.1, 63.6, 2], [19.6, 61.8, 2], [20.9, 54.2, 2], [35.5, 84.9, 2], [36.5, 76.9, 6], [66.8, 60.4, 6], [94.4, 37.7, 2], [561.4, 794.6, 8]], "BEB_cross_section_Å²": {"12 eV": 0.0867, "15 eV": 0.409, "20 eV": 1.88, "30 eV": 4.91, "50 eV": 8.0, "70 eV": 9.17, "100 eV": 9.61, "200 eV": 8.52, "500 eV": 5.47, "1000 eV": 3.44}, "its_peak": {"eV": 102, "Å²": 9.61}, "BEB_rate_coefficient_for_Maxwellian_electrons_m³_per_s": {"kT = 2 eV": {"value": 7.2e-17, "with_the_methods'_highest_and_lowest_ionisation_energies": [5.6e-17, 9.8e-17]}, "kT = 3 eV": {"value": 8e-16, "with_the_methods'_highest_and_lowest_ionisation_energies": [6.9e-16, 9.4e-16]}, "kT = 5 eV": {"value": 7e-15, "with_the_methods'_highest_and_lowest_ionisation_energies": [6.5e-15, 7.6e-15]}, "kT = 10 eV": {"value": 4.7e-14, "with_the_methods'_highest_and_lowest_ionisation_energies": [4.6e-14, 4.9e-14]}}, "on_G₀W₀'s_levels": {"G₀W₀_levels_[binding_eV,kinetic_eV,electrons,make-up]": [[10.5, 74.7, 2, "47% Ru 4d, 47% O 2p"], [11.9, 65.4, 2, "100% O 2p"], [12.4, 65.5, 4, "98% O 2p"], [12.8, 64.5, 2, "97% O 2p"], [13.2, 61.2, 2, "94% O 2p"], [13.9, 65.9, 2, "72% O 2p, 20% Ru 4d"], [15.3, 62.2, 2, "52% O 2p, 43% Ru 4d"], [15.9, 61.7, 2, "75% O 2p"], [16.0, 58.6, 2, "52% Ru 4d, 48% O 2p"], [16.4, 64.7, 2, "51% O 2p, 40% Ru 4d"], [17.2, 62.5, 2, "53% O 2p, 34% Ru 4d"], [18.3, 54.0, 2, "59% O 2p, 25% Ru 4d"], [29.3, 86.3, 2, "86% O 2s"], [29.9, 83.2, 2, "80% O 2s"], [31.1, 75.1, 4, "76% O 2s"], [57.8, 60.6, 4, "98% Ru 4p", "DFT's"], [59.2, 59.8, 2, "95% Ru 4p", "DFT's"], [81.7, 37.7, 2, "96% Ru 4s", "DFT's"], [524.6, 793.9, 8, "100% O 1s", "DFT's"]], "BEB_cross_section_Å²": {"12 eV": 0.105, "15 eV": 0.968, "20 eV": 3.21, "30 eV": 6.74, "50 eV": 10.2, "70 eV": 11.4, "100 eV": 11.7, "200 eV": 10.2, "500 eV": 6.43, "1000 eV": 4.02}, "its_peak": {"eV": 95, "Å²": 11.8}, "BEB_rate_coefficient_for_Maxwellian_electrons_m³_per_s": {"kT = 2 eV": 1.4e-16, "kT = 3 eV": 1.4e-15, "kT = 5 eV": 1.1e-14, "kT = 10 eV": 6.7e-14}, "agreement": "Its first level, at 10.48 eV, is 2% below ωB97M-V's vertical ionisation energy. Its peak is 22% above that on Hartree–Fock's levels, and its rate at kT = 3 eV is 78% above theirs."}, "in_ωB97M-V": {"dipole_moment_D": 2.08, "mean_polarisability_Å³": 7.94}, "atoms_in_ωB97X-D3(BJ)_Å": "Ru 0.000 0.000 0.000; O -0.501 -1.247 -0.952; O 0.838 1.320 -0.518; O -1.379 0.525 1.155; H -2.089 0.971 0.680; O 0.764 -0.662 1.555; H 0.154 -0.468 2.284", "notes_on_the_results": {"doubts": ["ωB97M-V is 0.39 eV from CCSD(T) for the vertical ionisation energy, so the main value is unsure.", "The double hybrid lies 0.77 eV outside the other functionals' range for the vertical ionisation energy. Either side may be wrong, as where one determinant describes a species badly.", "In the reference determinant of B2GP-PLYP-D3(BJ), RuO2(OH)2⁺ at the neutral's structure is a mixture of spins (⟨S²⟩ is 1.44, against 0.75 for a pure doublet), which makes B2GP-PLYP-D3(BJ) less sure."]}, "run_times": ["ωB97X-D3(BJ) relaxations of a neutral species, with its vibrations, and its single points in four functionals and with spin–orbit coupling, and its ions at that structure, its Hartree–Fock orbitals and its dipole in small fields, in PySCF (7 atoms): 1,281 s on 4 vCPUs (AMD EPYC).", "a repeat of a neutral's Hartree–Fock orbitals, in PySCF (7 atoms): 12 s on 16 vCPUs (Intel Xeon).", "ωB97X-D3(BJ) single points of a neutral and its cation, with the neutral's Hartree–Fock orbitals and G0W0 levels, in PySCF (7 atoms): 53 s on 4 vCPUs (Intel Xeon)."]}